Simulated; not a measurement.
{"formula": "Na2SrCeF8", "space_group": "I-4m2", "property": "spin–orbit splittings at the band edges", "method": {"name": "r²SCAN with spin–orbit coupling", "program": "dft", "known_error": "In our tests on 11 semiconductors with no atom heavier than tellurium, r²SCAN's split-off energies were typically 5% under the measured ones (in Carrier and Wei, arXiv:cond-mat/0403409), while its gaps are usually too narrow, and its spin splittings have had only one test against measurement (Sakano et al., arXiv:1205.3005)."}, "notes": ["The bands, and so the gap, were made self-consistent with spin–orbit coupling, with no atom moved.", "Coordinates of k are in the reciprocal axes of the conventional cell.", "The remaining notes are on the crystal's structure and ground state.", "The gap of a halide in r²SCAN is typically 25 to 35% too narrow, by our tests."], "structure": {"cell": {"a": 5.54, "c": 11.161}, "sites": [["Na", "2a", 0, 0, 0], ["Na", "2c", 0, 0.5, 0.25], ["Sr", "2b", 0, 0, 0.5], ["Ce", "2d", 0, 0.5, 0.75], ["F", "16j", 0.2354, 0.2615, 0.868]], "relaxed_in": "r²SCAN", "starting_structure": "a calculated one from the Alexandria database"}, "values": {"r²SCAN_gap_without_the_coupling_eV": 3.01, "r²SCAN_gap_with_the_coupling_eV": 2.86, "valence_top_at": "Γ", "conduction_bottom_at": "zone-boundary point k = (0.5, 0, 0.5)", "valence_spin_splitting_meV": 0, "valence_spin_splitting_coefficient_α_eV_Å": "under 0.05", "conduction_spin_splitting_meV": 0, "conduction_spin_splitting_coefficient_α_eV_Å": "under 0.05"}, "ground_state": {"method": "r²SCAN", "program": "dft", "energy_above_hull_meV_per_atom": 0, "magnetic_order": "none"}, "notes_on_the_results": {"notes": ["Without the coupling, the conduction edge at the zone-boundary point k = (0, 0, 1) has three levels within 39 meV. With it, the second pair of levels there lies 25 meV higher than the first, and the third 111 meV higher. The closest fit to one threefold level has a split-off energy of 95 meV, with the reverse of the coupling's sign in p orbitals. That doesn't count as a value, since they may be unrelated f levels of Ce.", "Without the coupling, the valence edge isn't a threefold level that lies clear of the other bands, so it gets no split-off energy.", "Spins at the valence edge: the band's two branches lie within 1 meV of each other. Near Γ they have no splitting that is linear in k, or one with a coefficient under 0.05 eV Å.", "Spins at the conduction edge: the band's two branches lie within 1 meV of each other. Near the zone-boundary point k = (0.5, 0, 0.5) they have no splitting that is linear in k, or one with a coefficient under 0.05 eV Å. The fit gives about 0.006, which is too small to be resolved here."]}, "run_times": {"this_property": ["r²SCAN+SOC single point with band energies (12 atoms, 75 k-points, with a search for the band edges over many further k-points): 36 s on 16 vCPUs (Intel Xeon)."]}}